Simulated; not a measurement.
{"formula": "V5Fe6Ga", "space_group": "Immm", "property": "electric field gradients and quadrupole couplings", "method": {"name": "r²SCAN", "program": "dft", "known_error": "In our tests on 74 crystals, none a known magnet or with a U, 83 quadrupole couplings lay typically 10% from the measured ones, but small ones can be far off, and in four salts with nearly degenerate d orbitals Fe's Mössbauer splittings were mostly 1.6 to 3 times too large."}, "notes": ["The gradients are for atoms at rest. Vzz is the tensor's principal value of largest size. A coupling is the size of eQVzz/h, for the isotope's tabulated quadrupole moment Q (Stone, IAEA, INDC(NDS)-0833, 2021). A site's number counts its element's sites in the structure's order.", "The gradients are those of the magnetic state, whose order, uneven filling of the orbitals or slight distortion can give a site a gradient or an asymmetry that the structure's symmetry forbids. Where it makes a site's atoms differ, the largest is given. An NQR line leaves out the hyperfine field of that order, which would split it.", "The remaining notes are on the crystal's structure and ground state.", "r²SCAN puts the magnetic metals Cr, Fe and Co too low in energy beside many of their compounds, so one that has been made can seem unstable, most of all where that element is among its competing phases.", "r²SCAN can give a metal moments that are too large, or that the real one lacks, and can choose the wrong order."], "caution": "Some of these results are doubtful; see the notes after them.", "values": {"sites": {"V1": {"Vzz_1e21_V_per_m2": 2.97, "asymmetry": 0.79, "isotope": "51V", "quadrupole_coupling_size_MHz": 3.73, "highest_NQR_line_MHz": 0.746}, "V2": {"Vzz_1e21_V_per_m2": -1.34, "asymmetry": 0.87, "isotope": "51V", "quadrupole_coupling_size_MHz": 1.68, "highest_NQR_line_MHz": 0.332}, "V3": {"Vzz_1e21_V_per_m2": -0.2, "asymmetry": 0.07, "isotope": "51V", "quadrupole_coupling_size_MHz": 0.258, "highest_NQR_line_MHz": 0.055}, "Fe1": {"Vzz_1e21_V_per_m2": -0.63, "asymmetry": 0.51}, "Fe2": {"Vzz_1e21_V_per_m2": 0.91, "asymmetry": 0.43}, "Ga": {"Vzz_1e21_V_per_m2": 0.92, "asymmetry": 0.95, "Vzz_axis": "along b", "isotope": "69Ga", "quadrupole_coupling_size_MHz": 3.79, "highest_NQR_line_MHz": 2.16}}}, "structure": {"cell": {"a": 4.147, "b": 5.886, "c": 12.429}, "sites": [["V", "2a", 0, 0, 0], ["V", "4i", 0, 0, 0.3382], ["V", "4j", 0.5, 0, 0.1683], ["Fe", "4h", 0, 0.2632, 0.5], ["Fe", "8l", 0, 0.2446, 0.1702], ["Ga", "2d", 0.5, 0, 0.5]], "relaxed_in": "r²SCAN", "starting_structure": "a calculated one from the Alexandria database"}, "ground_state": {"method": "r²SCAN", "program": "dft", "energy_above_hull_meV_per_atom": 94, "magnetic_order": "ferrimagnetic"}, "notes_on_the_results": {"notes": ["By Löwdin's projections, Ga's p orbital along the axis of Vzz holds 1.02 electrons, and the two across it 1.06 each on average. These counts move charge from anions to cations, so they compare only between sites with like neighbours, and to about 0.03 electron. In our tests an imbalance of under 0.2 electron followed the gradient poorly.", "At V1, V2, V3, Fe1 and Fe2, a coarser mesh of k-points may change the gradient by up to a quarter, or by 0.04 × 10²¹ V/m² where it is small.", "Where the asymmetry is near 1, Vzz's sign and axis say little."]}, "run_times": {"this_property": ["r²SCAN single point with electric field gradients, 2 runs (12 atoms, spin-polarised): 52 s (560 k-points) and 83 s (1,125 k-points) on 16 vCPUs (AMD EPYC).", "r²SCAN single point (12 atoms, 560 k-points, spin-polarised): 54 s on 16 vCPUs (AMD EPYC).", "Together these used 50 vCPU-minutes."]}}